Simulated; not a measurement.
{"formula": "Sr2NiPtO6", "space_group": "P2_1/c", "property": "relaxed structure and formation energy", "method": {"name": "r²SCAN+U (U = 2.4 eV on Ni)", "program": "our DFT code", "known_error": "On oxides and halides with a U in our tests, it missed measured formation enthalpies by 0.03 eV per atom and volumes by 1% on average. Its competing phases and elements may have used any of our builds. Put on one zero, their energies agreed within 0.13 meV per atom in nine of ten, but about one magnetic run in fifty ended in another state."}, "notes": ["A learned potential took the relaxation's first steps, and DFT finished it. No distortion of lower symmetry was looked for, except any that an order of spins or orbitals brings, so the crystal may be unstable against one.", "The values with spin–orbit coupling rest on a further run, with no atom moved and the spins started along c. All the others leave it out. In our tests on six compounds, our DFT code and VASP differed by 0.01 eV per atom on average in the coupling's effect on the formation energy.", "The hull is built from a list of measured and predicted phases of these elements, in the same method. Most of those were relaxed by a learned potential and then loosely by DFT, which in a few left the potential's cell as it was.", "The energies of the metals with a U, and of O₂, F₂ and Cl₂, each have a shift that is fitted to measured formation enthalpies.", "The states at the Fermi level are averaged over about 0.1 eV.", "A label such as O1 counts that element's sites, in the structure's order.", "The formation energy is relative to fcc Sr (ferromagnetic in r²SCAN, unlike the real metal; the moments lower that metal by about 8 meV per Sr atom), Ni's fitted energy, fcc Pt and O₂'s fitted energy.", "Our list of phases has no other structure of this formula, so none was compared.", "The magnetic orders were compared without spin–orbit coupling, which is strong on Pt, and can change which is lowest.", "r²SCAN+U can choose the wrong magnetic order, or give one to a crystal that really has none."], "caution": "Some of these results are doubtful; see the notes after them.", "structure": {"cell": {"a": 5.596, "b": 5.561, "c": 9.662, "beta": 125.35}, "sites": [["Sr", "4e", 0.2526, 0.0239, 0.7493], ["Ni", "2a", 0, 0, 0], ["Pt", "2d", 0.5, 0, 0.5], ["O", "4e", 0.1991, 0.0056, 0.2556], ["O", "4e", 0.2564, 0.7151, 0.0294], ["O", "4e", 0.3156, 0.2245, 0.0294]], "relaxed_in": "r²SCAN+U (U = 2.4 eV on Ni)", "before_relaxation": {"source": "a calculated one from the Alexandria database", "space_group": "P2_1/c", "cell": {"a": 5.655, "b": 5.644, "c": 9.777, "beta": 125.27}, "sites": [["Sr", "4e", 0.2542, 0.031, 0.7493], ["Ni", "2a", 0, 0, 0], ["Pt", "2d", 0.5, 0, 0.5], ["O", "4e", 0.1922, 0.0082, 0.2554], ["O", "4e", 0.2548, 0.7109, 0.033], ["O", "4e", 0.3241, 0.2201, 0.0331]]}}, "values": {"formation_energy_eV_per_atom": -1.8, "energy_above_hull_meV_per_atom": 40, "band_gap_eV": 0.0, "states_at_fermi_level_per_eV_per_atom": 0.34, "unenhanced_sommerfeld_coefficient_mJ_per_K2_per_mol_of_atoms": 0.8, "density_g_per_cm3": 7.11, "volume_Å3_per_atom": 12.26, "magnetic_order": "ferromagnetic", "kind_of_order_is_decided_in_this_method": false, "net_moment_μB_per_formula_unit": 4.0, "formation_energy_with_spin_orbit_eV_per_atom": -1.821, "band_gap_with_spin_orbit_eV": 0.0, "states_at_fermi_level_with_spin_orbit_per_eV_per_atom": 0.3, "dimensions_of_bonding": 3, "is_polar": false, "nearest_neighbours_Å": {"Pt–O": 1.95, "Ni–O": 2.04, "Sr–O": 2.51}, "neighbours": {"Sr": "10 O at 2.51 to 3.10 Å [2 more O at 3.19 to 3.20 Å]", "Ni": "6 O at 2.04 Å [NiO₆ octahedron]", "Pt": "6 O (4 at 1.95 and 2 at 1.96 Å) [PtO₆ octahedron]", "O1": "1 Pt at 1.95 Å, 1 Ni at 2.04 Å (Pt–O–Ni 162°) and 4 Sr (2 at 2.51 to 2.64 and 2 at 2.96 to 3.10 Å)", "O2": "1 Pt at 1.95 Å, 1 Ni at 2.04 Å (Pt–O–Ni 161°) and 3 Sr (1 at 2.52, 1 at 2.73 and 1 at 2.76 Å)", "O3": "1 Pt at 1.96 Å, 1 Ni at 2.04 Å (Pt–O–Ni 161°) and 3 Sr (1 at 2.52, 1 at 2.73 and 1 at 2.76 Å)"}, "shortest_distances_of_other_pairs_Å": {"Sr–Ni": 3.3, "Sr–Pt": 3.3, "Sr–Sr": 3.92, "Ni–Pt": 3.94}, "lowest_mixture_of_other_formulas": [{"formula": "SrNiO3", "space_group": "Pnma", "share_of_atoms": 0.5, "formation_energy_eV_per_atom": -1.87, "structure_is_from": "our own calculations"}, {"formula": "SrPtO3", "space_group": "Cmcm", "share_of_atoms": 0.5, "formation_energy_eV_per_atom": -1.81, "structure_is_by_analogy": true}], "energy_above_that_mixture_meV_per_atom": 40}, "notes_on_the_results": {"notes": ["Through its 10 O, Sr shares faces with 2 Sr, 2 Ni and 2 Pt, edges with 4 Sr, 2 Ni and 2 Pt, and corners with 8 Sr. Through its 6 O, Ni shares faces with 4 Sr, edges with 4 Sr, and corners with 6 Pt. Through its 6 O, Pt shares faces with 4 Sr, edges with 4 Sr, and corners with 6 Ni.", "The magnetic order is undecided, since the lowest states are too close to rank with confidence.", "Occupations of the d shells' natural orbitals, out of 1 for each spin, with U = 2.4 eV on Ni: Ni, majority 1.00 × 3, 0.98 × 2 and minority 0.99, 0.98, 0.97, 0.15 × 2.", "The electrons with a U may settle in several states, and this is the lowest that a search found in this cell.", "The crystal comes out as a metal with its U, which suits insulators: a U favours moments, and an order of charges or orbitals that would open a gap can be missed."]}, "run_times": {"relaxation_and_ground_state": ["The learned potential PET-OMat, first guess at the structure, which DFT may not use (20 atoms): 9 s on 4 vCPUs (AMD EPYC).", "Our DFT code, r²SCAN+U single point, 4 runs (20 atoms, spin-polarised): from 14 s (24 k-points, light settings) to 33 s (36 k-points) on 4 vCPUs (AMD EPYC), summing to 86 s.", "Our DFT code, r²SCAN+U single point, 28 runs: from 8 s (20 atoms, 120 k-points, light settings) to 2.6 min (40 atoms, 200 k-points, spin-polarised) on 16 vCPUs, summing to 22 min.", "Our DFT code, r²SCAN+U search for the lowest filling of the orbitals, 2 runs (20 atoms, 12 k-points, spin-polarised, light settings): 17 to 65 s each on 4 vCPUs (AMD EPYC).", "Our DFT code, r²SCAN+U relaxation, 7 runs: from 23 s (20 atoms, 150 k-points, 6 steps) to 4.4 min (40 atoms, 96 k-points, spin-polarised, 9 steps) on 16 vCPUs, summing to 16 min.", "Our DFT code, r²SCAN+U single point with band energies, 2 runs (20 atoms, 350 k-points, spin-polarised): 36 s (bands at 42 k-points) and 56 s (bands at 261 k-points) on 16 vCPUs (AMD EPYC).", "Our DFT code, r²SCAN+U single point with density of states (20 atoms, 72 k-points, 576-point k-mesh for the density of states, spin-polarised): 29 s on 16 vCPUs (AMD EPYC).", "Our DFT code, r²SCAN+U+SOC single point with density of states (20 atoms, 72 k-points, 576-point k-mesh for the density of states): 10 min on 16 vCPUs (AMD EPYC).", "Together these used 14 vCPU-hours."]}}